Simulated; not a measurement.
{"formula": "CuZn2GaSe4", "space_group": "R3m", "property": "relaxed structure and formation energy", "method": {"name": "r²SCAN", "program": "dft", "known_error": "On compounds other than oxides and halides in our tests, it missed measured formation enthalpies by 0.06 eV per atom and volumes by 1.6% on average. Its competing phases and elements may have used one too. Put on one zero, their energies agreed within 0.13 meV per atom in nine of ten, but about one magnetic run in fifty ended in another state."}, "notes": ["A learned potential took the relaxation's first steps, and DFT finished it. No distortion of lower symmetry was looked for, except any that an order of spins or orbitals brings, so the crystal may be unstable against one.", "The hull is built from a list of measured and predicted phases of these elements, in the same method. Most of those were relaxed by a learned potential and then loosely by DFT, which in a few left the potential's cell as it was.", "In our tests the cohesive energies of 22 transition metals missed by 0.4 eV per atom on average, and a compound carries its elements' errors in proportion.", "The states at the Fermi level are averaged over about 0.1 eV.", "A label such as Zn1 counts that element's sites, in the structure's order.", "The formation energy is relative to fcc Cu, hcp Zn, α-Ga and trigonal Se.", "The relaxed crystal is itself among the listed phases, one from the Materials Project.", "r²SCAN puts Cu's and Ag's filled d levels too high, so such a compound's gap is typically 0.6 to 1.1 eV too narrow, and can close."], "structure": {"cell": {"a": 4.017, "c": 38.998}, "sites": [["Cu", "3a", 0, 0, 0], ["Zn", "3a", 0, 0, 0.2622], ["Zn", "3a", 0, 0, 0.5114], ["Ga", "3a", 0, 0, 0.7588], ["Se", "3a", 0, 0, 0.0683], ["Se", "3a", 0, 0, 0.3234], ["Se", "3a", 0, 0, 0.5723], ["Se", "3a", 0, 0, 0.8216]], "relaxed_in": "r²SCAN", "before_relaxation": {"source": "a calculated one from the Alexandria database", "space_group": "R3m", "cell": {"a": 4.057, "c": 39.678}, "sites": [["Cu", "3a", 0, 0, 0], ["Zn", "3a", 0, 0, 0.2604], ["Zn", "3a", 0, 0, 0.5098], ["Ga", "3a", 0, 0, 0.7571], ["Se", "3a", 0, 0, 0.0656], ["Se", "3a", 0, 0, 0.3216], ["Se", "3a", 0, 0, 0.5707], ["Se", "3a", 0, 0, 0.8201]]}}, "values": {"formation_energy_eV_per_atom": -0.606, "energy_above_hull_meV_per_atom": 107, "cohesive_energy_eV_per_atom": 3.08, "band_gap_eV": 0.0, "states_at_fermi_level_per_eV_per_atom": 0.25, "unenhanced_sommerfeld_coefficient_mJ_per_K2_per_mol_of_atoms": 0.58, "density_g_per_cm3": 5.3, "volume_Å3_per_atom": 22.71, "magnetic_order": "none", "dimensions_of_bonding": 3, "is_polar": true, "nearest_neighbours_Å": {"Cu–Se": 2.35, "Zn–Se": 2.38, "Ga–Se": 2.45}, "neighbours": {"Cu": "4 Se (3 at 2.35 and 1 at 2.66 Å) [CuSe₄, with angles of 99 and 117°]", "Zn1 and Zn2": "4 Se at 2.38 to 2.49 Å [ZnSe₄ tetrahedron]", "Ga": "4 Se (1 at 2.45 and 3 at 2.50 Å) [GaSe₄ tetrahedron]", "Se1": "3 Ga at 2.50 Å and 1 Cu at 2.66 Å", "Se2": "3 Cu at 2.35 Å and 1 Zn at 2.39 Å", "Se3": "4 Zn (1 at 2.38 and 3 at 2.49 Å)", "Se4": "1 Ga at 2.45 Å and 3 Zn at 2.49 Å"}, "shortest_distances_of_other_pairs_Å": {"Cu–Zn": 3.62}, "lowest_mixture_of_other_formulas": [{"formula": "ZnSe", "space_group": "F-43m", "share_of_atoms": 0.5, "formation_energy_eV_per_atom": -0.851, "structure_is_from": "the Materials Project"}, {"formula": "CuGaSe2", "space_group": "I-42d", "share_of_atoms": 0.5, "formation_energy_eV_per_atom": -0.575, "structure_is_from": "the Materials Project"}], "energy_above_that_mixture_meV_per_atom": 107}, "notes_on_the_results": {"notes": ["Through its 4 Se, Cu shares corners with 6 Cu (Cu–Se–Cu 117°), 3 Zn and 3 Ga. Through its 4 Se, Zn1 shares corners with 3 Cu and 9 Zn (Zn–Se–Zn 108 to 111°). Through its 4 Se, Zn2 shares corners with 9 Zn (Zn–Se–Zn 108 to 111°) and 3 Ga. Through its 4 Se, Ga shares corners with 3 Cu, 3 Zn and 6 Ga (Ga–Se–Ga 107°).", "Another structure of this formula, one from the Materials Project in space group I-42m, lies 103 meV per atom below the crystal. That structure has a formation energy of −0.709 eV per atom and 22.3 Å³ per atom, and is listed with 8 atoms in its primitive cell. On its own mesh of k-points, that structure's gap is 1.0 eV in r²SCAN.", "No lower state came from starting with parallel spins.", "It has no gap, as the valence and conduction bands overlap, by at least 0.61 eV."]}, "run_times": {"relaxation_and_ground_state": ["The learned potential PET-MAD, first guess at the structure, which DFT may not use (8 atoms): 11 s on 4 vCPUs (AMD EPYC).", "r²SCAN single point, 5 runs (8 atoms): from 14 s (196 k-points, light settings) to 43 s (675 k-points) on 4 vCPUs (AMD EPYC), summing to 2.2 min.", "r²SCAN relaxation (8 atoms, 256 k-points, 5 steps): 15 s on 16 vCPUs (AMD EPYC).", "r²SCAN single point with band energies, 2 runs (8 atoms, 256 k-points): 10 s (bands at 140 k-points) and 23 s (bands at 495 k-points) on 16 vCPUs (AMD EPYC).", "r²SCAN single point with band energies (8 atoms, 256 k-points, bands at 18 k-points): 19 s on 4 vCPUs (AMD EPYC).", "Together these used 24 vCPU-minutes."]}}